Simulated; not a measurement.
{"material": "I4/mmm ZrH₂(101) on P4/mmm NbIr(101)", "family": "joints between two conductors", "design": {"substrate": "NbIr", "film": "ZrH2", "fit": 1}, "method": "One abrupt interface between two stoichiometric slabs in vacuum, at 0 K, with the film strained to the substrate. Indices are on the axes of each space group's standard setting. Each crystal was relaxed beforehand in r²SCAN+rVV10 in VASP. The learned potential PET-MAD ranked its faces and endings, and with D3 chose the arrangement, and but for magnetic metals and some other magnets set the film's thinning and inner displacements and each slab's far face, which DFT holds as they are. r²SCAN+rVV10 in our DFT code (PAW, 480 eV, dipole correction) relaxed up to 6 Å on each side of the interface, and the same atoms of each slab alone, for up to three pairs of endings. The values are those of the pair with the highest work of separation less the cost of its two cuts, which is the potential's less what the bare slabs gain in DFT.", "check_against_measurements": {"summary": "The works were compared with published values for 30 pairs. The 6 pairs of solid elements, whose values rest on estimated surface energies, were 0.27 J/m² off (root mean square), but the 24 of a metal on a carbide, nitride or boride, mostly measured as liquid drops and then raised by 28% (the median by which the solid metals' calculated surface energies exceed their liquids' measured surface tensions), were 1.3 J/m² too high on average, and their differences hardly beat predicting none (1.15 against 1.26 J/m²). The work functions of 41 faces, nearly all of elements, were 0.31 eV off, and 0.11 eV too low on average. Works between other compounds, and the distance, are unchecked. About a fifth of the library was added after this comparison: most of its magnets, ordered alloys and semimetals, every crystal of over 24 atoms, and those with Pr, Nd or a noble gas.", "properties": {"work of separation": {"bar": "missed, with an error in a change of 1.18 J/m², against a bar of 0.45 and 1.44 for predicting no change", "least_change_taken_as_resolved": "1.45 J/m²"}, "contact potential": {"bar": "missed, with an error in a change of 0.41 eV, against a bar of 0.30 and 0.82 for predicting no change", "least_change_taken_as_resolved": "0.45 eV"}}}, "warnings": ["Nothing tests how far the two crystals would react in time, or whether this interface could be grown. Other faces, endings or oxygen contents can give very different values."], "substrate": {"formula": "NbIr", "space_group": "P4/mmm", "lattice_lengths_A": [2.853, 2.853, 3.857], "face": "(101)", "cells_in_the_ending": 1, "outer_planes_before_relaxing": "NbIr, NbIr at 2.3 Å", "on_the_relaxed_bare_face": "each element's outermost atom lies at a depth of 0.0 Å for Nb and 0.3 Å for Ir", "bare_work_function_eV": 4.31}, "film": {"formula": "ZrH2", "space_group": "I4/mmm", "lattice_lengths_A": [3.508, 3.508, 4.443], "face": "(101)", "cells_in_the_ending": 1, "outer_planes_before_relaxing": "H, Zr at 0.7 Å, H at 1.4 Å, H at 2.8 Å", "on_the_relaxed_bare_face": "each element's outermost atom lies at a depth of 0.0 Å for H and 0.8 Å for Zr", "note": "The lattice lengths are the unstrained crystal's, and the bare levels the strained film's.", "bare_work_function_eV": 3.72}, "fit": "8 cells of ZrH₂(101) on 6 of NbIr(101), with [10-1] along [010], in 82.1 Å² and 168 atoms; the film is strained by +2.6% and +0.8% in the plane and −1.5% along its normal", "values": {"work_of_separation_J_per_m2": 3.17, "shortest_distance_across_A": 2.01, "contact_potential_eV": -0.6}, "standard_errors": {}, "definitions": {"work_of_separation_J_per_m2": "The energy to part the interface into two relaxed slabs, with the film still strained.", "shortest_distance_across_A": "The shortest distance between an atom of the substrate and one of the film.", "contact_potential_eV": "The film's work function less the substrate's, on the bare faces that join."}, "search": ["the learned potential PET-MAD, with D3's dispersion, relaxed 32 placings, and has a work of separation of 3.29 J/m² for this one", "NbIr ends, before relaxing and in one cell of its face, in NbIr, NbIr at 2.3 Å", "ZrH₂ ends, before relaxing and in one cell of its face, in H, Zr at 0.7 Å, H at 1.4 Å, H at 2.8 Å", "NbIr's (101) is (111) on the fcc-like axes that are often used for it"], "other_endings": [], "bonding": "shortest distance across 2.01 Å (H–Nb, the film's atom first); contacts within 1.17 times their covalent radii and 0.7 Å of both atoms' shortest: H–Nb 6.1 per nm² at 2.01–2.05 Å, Zr–Ir 12.2 per nm² at 2.61–3.36 Å, Zr–Nb 1.2 per nm² at 2.89 Å", "structure": {"cell_A": [[5.706, 0.0, 0.0], [0.0, 14.392, 0.0], [0.0, 0.0, 38.4]], "symbols": "Nb Ir Nb Ir Nb Ir Nb Ir Nb Ir Nb Ir Nb Ir Nb Ir Nb Ir Nb Ir Nb Ir Nb Ir Nb Ir Nb Ir Nb Ir Nb Ir Nb Ir Nb Ir Nb Ir Nb Ir Nb Ir Nb Ir Nb Ir Nb Ir Nb Ir Nb Ir Nb Ir Nb Ir Nb Ir Nb Ir Nb Ir Nb Ir Nb Ir Nb Ir Nb Ir Nb Ir H Zr H H Zr H H Zr H H Zr H H Zr H H Zr H H Zr H H Zr H H Zr H H Zr H H Zr H H Zr H H Zr H H Zr H H Zr H H Zr H H Zr H H Zr H H Zr H H Zr H H Zr H H Zr H H Zr H H Zr H H Zr H H Zr H H Zr H H Zr H H Zr H H Zr H H Zr H H Zr H", "substrate_atoms": 72, "positions_from_the_learned_potential_A": [[0.0, 0.37, 7.6], [1.43, 2.77, 7.79], [5.7, 2.82, 10.04], [1.43, 0.45, 9.82], [0.0, 4.51, 12.26], [1.43, 2.11, 12.26], [0.0, 1.4, 14.56], [1.43, 3.8, 14.56], [0.02, 3.1, 16.83], [1.42, 0.7, 16.9], [5.64, 0.09, 19.18], [1.41, 2.64, 19.21], [0.0, 5.17, 7.6], [1.43, 7.57, 7.79], [5.7, 7.61, 10.04], [1.43, 5.25, 9.82], [0.0, 9.3, 12.26], [1.43, 6.9, 12.26], [0.0, 6.2, 14.56], [1.43, 8.6, 14.56], [0.04, 7.93, 16.85], [1.42, 5.5, 16.85], [5.58, 4.95, 19.07], [1.41, 7.28, 19.23], [0.0, 9.97, 7.6], [1.43, 12.37, 7.79], [5.7, 12.41, 10.04], [1.43, 10.05, 9.82], [0.0, 14.1, 12.26], [1.43, 11.7, 12.26], [0.0, 11.0, 14.56], [1.43, 13.4, 14.56], [0.0, 12.7, 16.9], [1.44, 10.31, 16.87], [5.64, 9.85, 19.15], [1.51, 12.17, 19.06], [2.85, 0.37, 7.6], [4.28, 2.77, 7.79], [2.85, 2.82, 10.04], [4.28, 0.45, 9.82], [2.85, 4.51, 12.26], [4.28, 2.11, 12.26], [2.85, 1.4, 14.56], [4.28, 3.8, 14.56], [2.87, 3.11, 16.86], [4.28, 0.69, 16.86], [2.76, 0.3, 19.19], [4.34, 2.55, 19.08], [2.85, 5.17, 7.6], [4.28, 7.57, 7.79], [2.85, 7.61, 10.04], [4.28, 5.25, 9.82], [2.85, 9.3, 12.26], [4.28, 6.9, 12.26], [2.85, 6.2, 14.56], [4.28, 8.6, 14.56], [2.85, 7.92, 16.89], [4.27, 5.51, 16.84], [2.78, 4.97, 19.12], [4.35, 7.37, 19.07], [2.85, 9.97, 7.6], [4.28, 12.37, 7.79], [2.85, 12.41, 10.04], [4.28, 10.05, 9.82], [2.85, 14.1, 12.26], [4.28, 11.7, 12.26], [2.85, 11.0, 14.56], [4.28, 13.4, 14.56], [2.89, 12.72, 16.86], [4.26, 10.31, 16.9], [2.78, 9.61, 19.22], [4.24, 12.15, 19.27], [1.0, 13.97, 30.8], [2.92, 13.97, 29.97], [4.92, 13.97, 29.36], [3.18, 13.97, 27.96], [5.17, 13.97, 27.24], [1.44, 13.97, 26.59], [5.34, 13.98, 25.19], [1.6, 13.97, 24.54], [3.56, 13.97, 23.91], [1.68, 13.95, 22.47], [0.78, 12.17, 21.62], [5.63, 14.09, 21.15], [3.85, 1.38, 30.8], [0.07, 1.37, 29.97], [2.07, 1.38, 29.36], [0.32, 1.38, 27.96], [2.31, 1.38, 27.24], [4.29, 1.38, 26.59], [2.49, 1.37, 25.18], [4.46, 1.39, 24.54], [0.71, 1.39, 23.85], [4.55, 1.37, 22.46], [3.69, 13.86, 21.85], [2.75, 1.09, 21.06], [1.0, 3.18, 30.8], [2.92, 3.17, 29.97], [4.92, 3.17, 29.36], [3.18, 3.18, 27.96], [5.17, 3.18, 27.24], [1.44, 3.18, 26.59], [5.35, 3.18, 25.18], [1.64, 3.17, 24.55], [3.59, 3.17, 23.82], [1.75, 3.17, 22.48], [0.82, 1.44, 21.74], [5.61, 3.21, 21.56], [3.85, 4.98, 30.8], [0.07, 4.97, 29.97], [2.07, 4.97, 29.36], [0.32, 4.98, 27.96], [2.31, 4.97, 27.24], [4.29, 4.98, 26.59], [2.49, 4.98, 25.18], [4.45, 4.97, 24.54], [0.7, 4.98, 23.88], [4.51, 4.97, 22.44], [3.65, 3.15, 21.63], [2.76, 4.97, 21.13], [1.0, 6.78, 30.8], [2.92, 6.77, 29.97], [4.92, 6.77, 29.36], [3.18, 6.77, 27.96], [5.17, 6.77, 27.24], [1.44, 6.77, 26.59], [5.35, 6.77, 25.17], [1.64, 6.78, 24.54], [3.59, 6.78, 23.8], [1.74, 6.77, 22.47], [0.81, 4.96, 21.83], [5.59, 6.72, 21.58], [3.85, 8.57, 30.8], [0.07, 8.57, 29.97], [2.07, 8.57, 29.36], [0.32, 8.57, 27.96], [2.31, 8.57, 27.24], [4.29, 8.57, 26.59], [2.49, 8.58, 25.18], [4.46, 8.56, 24.54], [0.71, 8.56, 23.86], [4.54, 8.58, 22.46], [3.63, 6.82, 21.6], [2.74, 8.84, 21.13], [1.0, 10.37, 30.8], [2.92, 10.37, 29.97], [4.92, 10.37, 29.36], [3.18, 10.37, 27.96], [5.17, 10.37, 27.24], [1.44, 10.37, 26.59], [5.34, 10.36, 25.19], [1.59, 10.37, 24.55], [3.55, 10.37, 23.91], [1.67, 10.38, 22.47], [0.8, 8.49, 21.74], [5.61, 10.24, 21.12], [3.85, 12.17, 30.8], [0.07, 12.17, 29.97], [2.07, 12.17, 29.36], [0.32, 12.17, 27.96], [2.31, 12.17, 27.24], [4.29, 12.17, 26.59], [2.49, 12.17, 25.18], [4.5, 12.17, 24.56], [0.74, 12.17, 23.82], [4.63, 12.17, 22.52], [3.67, 10.48, 21.86], [2.73, 12.17, 21.56]], "relaxed_positions_A": [[0.0, 0.37, 7.6], [1.43, 2.77, 7.79], [5.7, 2.82, 10.04], [1.43, 0.45, 9.82], [0.0, 4.51, 12.26], [1.43, 2.11, 12.26], [0.0, 1.4, 14.56], [1.43, 3.8, 14.56], [0.0, 3.07, 16.83], [1.41, 0.69, 16.89], [5.62, -0.0, 19.14], [1.43, 2.54, 19.19], [0.0, 5.17, 7.6], [1.43, 7.57, 7.79], [5.7, 7.61, 10.04], [1.43, 5.25, 9.82], [0.0, 9.3, 12.26], [1.43, 6.9, 12.26], [0.0, 6.2, 14.56], [1.43, 8.6, 14.56], [0.04, 7.89, 16.83], [1.41, 5.48, 16.83], [5.59, 4.8, 19.1], [1.4, 7.16, 19.24], [0.0, 9.97, 7.6], [1.43, 12.37, 7.79], [5.7, 12.41, 10.04], [1.43, 10.05, 9.82], [0.0, 14.1, 12.26], [1.43, 11.7, 12.26], [0.0, 11.0, 14.56], [1.43, 13.4, 14.56], [-0.01, 12.64, 16.89], [1.42, 10.27, 16.85], [5.63, 9.76, 19.15], [1.49, 12.05, 19.04], [2.85, 0.37, 7.6], [4.28, 2.77, 7.79], [2.85, 2.82, 10.04], [4.28, 0.45, 9.82], [2.85, 4.51, 12.26], [4.28, 2.11, 12.26], [2.85, 1.4, 14.56], [4.28, 3.8, 14.56], [2.87, 3.06, 16.86], [4.27, 0.67, 16.84], [2.75, 0.16, 19.18], [4.33, 2.4, 19.11], [2.85, 5.17, 7.6], [4.28, 7.57, 7.79], [2.85, 7.61, 10.04], [4.28, 5.25, 9.82], [2.85, 9.3, 12.26], [4.28, 6.9, 12.26], [2.85, 6.2, 14.56], [4.28, 8.6, 14.56], [2.83, 7.86, 16.91], [4.27, 5.49, 16.84], [2.78, 4.89, 19.1], [4.35, 7.28, 19.06], [2.85, 9.97, 7.6], [4.28, 12.37, 7.79], [2.85, 12.41, 10.04], [4.28, 10.05, 9.82], [2.85, 14.1, 12.26], [4.28, 11.7, 12.26], [2.85, 11.0, 14.56], [4.28, 13.4, 14.56], [2.88, 12.69, 16.82], [4.25, 10.27, 16.88], [2.77, 9.55, 19.19], [4.23, 12.06, 19.23], [0.91, 13.95, 30.77], [2.84, 13.94, 29.94], [4.83, 13.95, 29.34], [3.09, 13.95, 27.93], [5.08, 13.95, 27.21], [1.35, 13.95, 26.57], [5.32, 13.96, 25.17], [1.61, 13.94, 24.5], [3.57, 13.94, 23.89], [1.71, 13.93, 22.44], [0.82, 12.14, 21.56], [5.66, 14.03, 21.12], [3.76, 1.35, 30.77], [-0.02, 1.35, 29.94], [1.98, 1.35, 29.34], [0.24, 1.35, 27.93], [2.22, 1.35, 27.21], [4.2, 1.35, 26.57], [2.48, 1.34, 25.16], [4.47, 1.36, 24.5], [0.73, 1.37, 23.82], [4.57, 1.34, 22.43], [3.73, 13.83, 21.82], [2.77, 1.04, 21.03], [0.91, 3.15, 30.77], [2.84, 3.15, 29.94], [4.83, 3.15, 29.34], [3.09, 3.15, 27.93], [5.08, 3.15, 27.21], [1.35, 3.15, 26.57], [5.34, 3.16, 25.15], [1.66, 3.14, 24.52], [3.6, 3.15, 23.8], [1.79, 3.15, 22.45], [0.85, 1.39, 21.69], [5.65, 3.23, 21.46], [3.76, 4.95, 30.77], [-0.02, 4.95, 29.94], [1.98, 4.95, 29.34], [0.24, 4.95, 27.93], [2.22, 4.95, 27.21], [4.2, 4.95, 26.57], [2.49, 4.95, 25.16], [4.48, 4.95, 24.51], [0.73, 4.95, 23.88], [4.56, 4.96, 22.44], [3.7, 3.15, 21.6], [2.8, 4.94, 21.11], [0.91, 6.75, 30.77], [2.84, 6.75, 29.94], [4.83, 6.75, 29.34], [3.09, 6.75, 27.93], [5.08, 6.75, 27.21], [1.35, 6.75, 26.57], [5.34, 6.75, 25.15], [1.66, 6.75, 24.52], [3.61, 6.75, 23.79], [1.8, 6.75, 22.46], [0.87, 4.96, 21.81], [5.66, 6.7, 21.43], [3.76, 8.55, 30.77], [-0.02, 8.55, 29.94], [1.98, 8.55, 29.34], [0.24, 8.55, 27.93], [2.22, 8.55, 27.21], [4.2, 8.55, 26.57], [2.48, 8.56, 25.17], [4.47, 8.54, 24.51], [0.73, 8.53, 23.85], [4.59, 8.54, 22.43], [3.7, 6.75, 21.57], [2.8, 8.78, 21.09], [0.91, 10.35, 30.77], [2.84, 10.34, 29.94], [4.83, 10.35, 29.34], [3.09, 10.35, 27.93], [5.08, 10.35, 27.21], [1.35, 10.35, 26.57], [5.32, 10.34, 25.17], [1.6, 10.35, 24.51], [3.57, 10.35, 23.89], [1.72, 10.35, 22.45], [0.89, 8.48, 21.74], [5.66, 10.21, 21.11], [3.76, 12.15, 30.77], [-0.02, 12.14, 29.94], [1.98, 12.15, 29.34], [0.24, 12.15, 27.93], [2.22, 12.15, 27.21], [4.2, 12.15, 26.57], [2.48, 12.15, 25.16], [4.51, 12.15, 24.53], [0.74, 12.15, 23.81], [4.67, 12.13, 22.49], [3.73, 10.42, 21.81], [2.78, 12.13, 21.51]], "largest_force_eV_per_A": 0.079}, "run_times": ["structure search with the learned potential PET-MAD and D3 (168 atoms): 210 s on 16 vCPUs (AMD EPYC).", "r²SCAN+rVV10 relaxation of a slab in our DFT code, 3 runs (72 to 168 atoms): 69 to 514 s each on 16 vCPUs (AMD EPYC).", "r²SCAN+rVV10 single point of a slab in our DFT code, 3 runs (72 to 168 atoms): 35 to 301 s each on 16 vCPUs (AMD EPYC, Intel Xeon)."]}